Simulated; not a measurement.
{"formula": "BaCa5Te6", "space_group": "C2/m", "property": "point defect", "of": {"defect": "Te vacancy", "site": ["Te", "8j", 0.2391, 0.3257, 0.7414]}, "method": {"name": "r²SCAN+rVV10 supercell at one k-point, searched from several starting structures in PBEsol, corrected for its size, and set against HSE06's band edges", "program": "VASP 6.6.1, with our DFT code for the band edges and the permittivity, and pydefect 0.10.1 for the correction", "known_error": "Seven anion vacancies' levels were 0.6 eV from measured ones on average; formation energies were 0.5 eV off for Schottky and Frenkel pairs, nearly all in halides, and a like calculation of neutral oxygen vacancies was 0.8 eV off."}, "notes": ["The remaining notes are on the crystal's structure and ground state.", "The gap in r²SCAN+rVV10 is typically 20 to 30% too narrow, by our tests.", "With spin–orbit coupling a gap in r²SCAN+rVV10 is usually too narrow, so it needn't be nearer the real one than the gap without."], "caution": "Some of these results are doubtful; see the notes after them.", "structure": {"cell": {"a": 7.926, "b": 13.724, "c": 7.918, "beta": 109.57}, "sites": [["Ba", "2a", 0, 0, 0], ["Ca", "2d", 0, 0.5, 0.5], ["Ca", "4g", 0, 0.3323, 0], ["Ca", "4h", 0, 0.1632, 0.5], ["Te", "4i", 0.2622, 0, 0.7416], ["Te", "8j", 0.2391, 0.3257, 0.7414]], "relaxed_in": "r²SCAN+rVV10", "starting_structure": "a calculated one from the Alexandria database"}, "values": {"host_band_gap_eV": 2.26, "stable_charges": [2, 1, 0], "further_charges_may_be_stable": true, "transition_levels": [{"charges": "+2/+1", "above_valence_band_eV": 1.19, "below_conduction_band_eV": 1.07}, {"charges": "+1/0", "above_valence_band_eV": 2.02, "below_conduction_band_eV": 0.24}], "formation_energy_with_fermi_level_at_valence_band_top_eV": {"+2": -2.42, "+1": -1.23, "0": 0.8}, "formation_energy_with_fermi_level_in_mid_gap_eV": -0.16, "growth_for_these_energies": {"favours_the_defect": "most", "chemical_potentials_from_elements_at_0_K_eV": {"Te": -3.85}, "in_equilibrium_with": ["the phases into which the crystal would decompose, in its place", "elemental Ca", "solid CaTe from the Materials Project"]}, "opposite_growth": {"chemical_potentials_from_elements_at_0_K_eV": {"Te": -0.07}, "in_equilibrium_with": ["the phases into which the crystal would decompose, in its place", "solid BaTe from the Materials Project", "solid BaTe₂ from the Materials Project"], "adds_to_formation_energy_eV": 3.78}, "unpaired_electrons": {"+2": 0, "+1": 1, "0": 0}, "capture_of_a_carrier": {"charge_before": 1, "captures": "hole", "zero_phonon_line_eV": 1.19, "relaxation_energy_eV": 0.59, "mean_phonon_energy_meV": 19, "huang_rhys_factor": 31.7, "classical_barrier_to_nonradiative_capture_eV": 0.15, "emission_peak_if_radiative_eV": 0.6, "emission_width_at_300_K_eV": 0.42}}, "ground_state": {"method": "r²SCAN+rVV10", "program": "our DFT code", "energy_above_hull_meV_per_atom": 25, "magnetic_order": "none"}, "notes_on_the_results": {"notes": ["Charges from +2 to 0 were calculated, in a supercell of 48 atoms whose images lie 12.1 Å apart. There, at one mean-value k-point, away from Γ, VASP relaxed eight defect structures with PBEsol, and then, with r²SCAN+rVV10, the best at each charge that the defect held. A relaxation stops, often at its first step in the second functional, once it is predicted to gain under 4 meV more in the first or 8 meV in the second, and that gain is counted. One that runs out of steps may have up to 50 meV left. The size correction (after Kumagai and Oba) uses a static permittivity of 11.7 to 12.0 by axis. Of two sites it is on the one that is lowest at a charge of +2, by 0.23 eV in PBEsol. Its other charges were started only there, and on another site its levels may differ.", "Aligned by the mean electrostatic potential, HSE06's valence-band top lies 0.24 eV below r²SCAN+rVV10's, and its conduction-band bottom 0.18 eV above r²SCAN+rVV10's, whose gap is 1.84 eV with the supercell's settings. These values leave out spin–orbit coupling, which narrows the ground state's gap by 0.26 eV. Unless it is said below, a deep level stays put while those edges move, so its depth changes by that edge's shift.", "At a charge of +2, its 5 nearest Ca (at first 3.13 to 3.26 Å away) move about 0.3 Å outwards, and its nearest Ba (at first 3.37 Å away) moves by under 0.05 Å on average. At a charge of +1, with one unpaired electron and 60% of the atoms' spin on one Ba and five Ca, its 5 nearest Ca (at first 3.13 to 3.26 Å away) move about 0.1 Å outwards, and its nearest Ba (at first 3.37 Å away) moves about 0.15 Å inwards. At a charge of 0, its 5 nearest Ca (at first 3.13 to 3.26 Å away) move by up to 0.2 Å inwards, and its nearest Ba (at first 3.37 Å away) moves about 0.25 Å inwards.", "These energies put the crystal 25 meV per atom above its competing phases of other formulas, which is within the functional's error, so it is taken as level with them, which narrows the chemical potentials' range or fixes them.", "At a charge of +1 the defect can capture a hole from the valence-band top, which frees 1.19 eV. The atoms then move, by 4.2 amu^½ Å in mass-weighted distance, and give 0.59 eV to phonons, so the emission peaks at 0.60 eV. Of that relaxation, 0.18 eV is the correction for the cell's size, mostly for the ions' polarisation beyond it. The motion and its forces are only those within the cell. By the forces that set off that motion, the phonons' mean energy is 19 meV, and so the Huang–Rhys factor is 32. That makes the band 0.25 eV wide at half its height in the cold, and 0.42 eV at 300 K. The two states' parabolas cross 0.15 eV up, which is the classical barrier to capture without light. Any error in HSE06's gap passes into these energies. Stiff modes rule the phonons' mean energy, so the Huang–Rhys factor is a lower bound. In our tests in GaN, this method's emission peaks were 0.15 to 0.9 eV too low.", "No run was made at a negative charge, since the search stops where PBEsol shows no level of the defect's own for more electrons, so such a state isn't ruled out.", "With the Fermi level less than 1.23 eV above the valence-band top its energy is below zero, so it would form until it had pushed the Fermi level back."]}, "run_times": {"this_property": ["Our DFT code, r²SCAN single point, 2 runs (12 atoms): 14 s (3×3×3 k-mesh) and 36 s (96 k-points) on 4 vCPUs (AMD EPYC).", "Our DFT code, r²SCAN single point with band energies, 2 runs (12 atoms, 3×3×3 k-mesh): 14 s (bands at 52 k-points) and 16 s (bands at 80 k-points) on 16 vCPUs (AMD EPYC).", "Our DFT code, r²SCAN single point with band energies (12 atoms, 3×3×3 k-mesh, bands at 26 k-points): 26 s on 4 vCPUs (AMD EPYC).", "Our DFT code, HSE06 single point with band energies, 2 runs (12 atoms, 3×3×3 k-mesh): 2.3 min (bands at 1 k-point) and 3.0 min (bands at 3 k-points) on 16 vCPUs (Intel Xeon).", "Our DFT code, r²SCAN single point with band energies (12 atoms, 60 k-points, bands at 4 k-points): 8 s on 4 vCPUs (AMD EPYC).", "Our DFT code, r²SCAN DFPT Γ-point phonons, permittivity and Born charges with their ground state (12 atoms, 36 k-points, further k-points of its own for the field's response): 2.3 min on 16 vCPUs (Intel Xeon).", "pydefect, finite-size charge corrections, 9 runs: 2 s each on 4 vCPUs, summing to 18 s.", "Its runs, timed or not, include those on the perfect crystal, and any on an element, but not those behind its hull of competing phases."]}}